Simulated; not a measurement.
{"series": "Steps on Cu(111)", "what_changes": "the step's direction", "about": "These values are gathered from the members' own records, and the series may have further members that aren't given here. A pair of members is compared in the methods that have both. The methods disagree on it if two put it in opposite orders, each by more than any stated margin, and it's otherwise too close to tell if one is within that margin. Signs are counted likewise. A percentage is null where the mean size is within the margin. Agreement between methods doesn't show that they're right.", "quantities": [{"quantity": "the step's energy with the widest terraces calculated, in meV/Å", "methods_and_checks": ["Single points in VASP on PBEsol's structures, each stretched to the method's own bulk lattice, at 0 K and with no reconstruction. The slabs are about 18 Å thick, with 0.3 eV of smearing. The method missed our check against eight measured ratios of step energies, with a median error of 14% in r²SCAN+rVV10."], "members": [{"member": "the A step (close-packed, with a square microfacet)", "r²SCAN+rVV10": 131.6, "PBEsol": 125.2, "RPBE": 91.4, "LDA": 134.8}, {"member": "the B step (close-packed, with a triangular microfacet)", "r²SCAN+rVV10": 124.9, "PBEsol": 119.3, "RPBE": 84.4, "LDA": 128.7}, {"member": "the open step along [11-2]", "r²SCAN+rVV10": 146.1, "PBEsol": 140.8, "RPBE": 102.9, "LDA": 151.4}], "agreement": {"margin": 3.0, "all methods": {"on_each_member's_sign": {"agree": 3, "disagree": 0}, "on_each_pair's_order": {"agree": 3, "disagree": 0}}, "PBEsol against r²SCAN+rVV10": {"on_each_member's_sign": {"agree": 3, "disagree": 0}, "on_each_pair's_order": {"agree": 3, "disagree": 0}, "mean_difference": -5.77, "mean_absolute_difference_as_percent_of_the_mean_size": 4.3, "mean_absolute_difference_in_changes_between_members_as_percent_of_their_mean_size": 5.2}, "RPBE against r²SCAN+rVV10": {"on_each_member's_sign": {"agree": 3, "disagree": 0}, "on_each_pair's_order": {"agree": 3, "disagree": 0}, "mean_difference": -41.3, "mean_absolute_difference_as_percent_of_the_mean_size": 30.8, "mean_absolute_difference_in_changes_between_members_as_percent_of_their_mean_size": 14.2}, "LDA against r²SCAN+rVV10": {"on_each_member's_sign": {"agree": 3, "disagree": 0}, "on_each_pair's_order": {"agree": 3, "disagree": 0}, "mean_difference": 4.1, "mean_absolute_difference_as_percent_of_the_mean_size": 3.1, "mean_absolute_difference_in_changes_between_members_as_percent_of_their_mean_size": 9.9}}}]}